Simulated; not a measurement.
{"formula": "Zr7Te", "space_group": "Fm-3m", "property": "electric field gradients and quadrupole couplings", "method": {"name": "r²SCAN", "program": "dft", "known_error": "In our tests on 74 crystals, 83 quadrupole couplings of various elements lay typically 10% from the measured ones, and within 25% four times in five, though small ones can be far off."}, "notes": ["The gradients are for atoms at rest. Vzz is the tensor's principal value of largest size. A coupling is the size of eQVzz/h, for the isotope's tabulated quadrupole moment Q (Stone, IAEA, INDC(NDS)-0833, 2021). A site's number counts its element's sites in the structure's order.", "Spin–orbit coupling is left out, which can move the gradients at and beside Te. In our tests it moved some heavy elements' by next to nothing, and Bi's in Bi₂Se₃ by over half."], "caution": "Some of these results are doubtful; see the notes after them.", "structure": {"cell": {"a": 8.979}, "sites": [["Zr", "4a", 0, 0, 0], ["Zr", "24d", 0, 0.25, 0.25], ["Te", "4b", 0.5, 0.5, 0.5]], "relaxed_in": "r²SCAN", "starting_structure": "a calculated one from the Alexandria database"}, "values": {"sites": {"Zr1": {"Vzz_1e21_V_per_m2": 0.0}, "Zr2": {"Vzz_1e21_V_per_m2": 7.27, "asymmetry": 0.98, "isotope": "91Zr", "quadrupole_coupling_size_MHz": 30.9, "highest_NQR_line_MHz": 8.21}, "Te": {"Vzz_1e21_V_per_m2": 0.0}}}, "ground_state": {"method": "r²SCAN", "program": "dft", "energy_above_hull_meV_per_atom": 108, "magnetic_order": "none"}, "notes_on_the_results": {"notes": ["Where the asymmetry is near 1, Vzz's sign and axis say little."]}, "run_times": {"this_property": ["r²SCAN single point with electric field gradients, 2 runs (8 atoms): 9 s (1,024 k-points) and 14 s (13×13×13 k-mesh) on 4 vCPUs (AMD EPYC)."]}}